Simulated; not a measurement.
{"fragment": "CCCCC", "formula": "C5", "face": "PtSi(011)", "about": "Part of a survey of atoms and small clusters of C, B, Si and P, some with N or O, which a precursor or co-reactant might leave in the thermal atomic layer deposition of PtSi on itself. The slab was cut from the crystal at rev-vdW-DF2's lattice (a = 5.657, b = 3.626, c = 5.967 Å), and is 8.2 Å thick, with its lowest 50% of atoms held and Si outermost. In rev-vdW-DF2 it had the lowest surface energy of 37 endings of 9 low-index faces that aren't polar, each in its smallest cell, at chemical potentials midway between those of the film's equilibria with its two neighbouring solids. In rev-vdW-DF2's tests of this slab with Cl, CO and an adatom, a finer k-mesh than the energies' moved an energy of adsorption by up to 0.02 eV (1.4%), and more held layers by 0.11 eV (9.7%), where the percentages are of those energies' mean size.", "method": "Plane-wave PAW DFT. rev-vdW-DF2 made the structures and vibrations, from starts that learned potentials proposed, and r²SCAN+rVV10, optB88-vdW and RPBE are single points on those structures. optB88-vdW is close kin to rev-vdW-DF2, so their agreement shows little, and RPBE has no dispersion, so it binds large fragments too weakly. A star marks what is adsorbed. Each fragment is alone in its cell on a clean face, where a film that grows is crowded and rough. Energies are electronic, with no zero-point energy unless they say so. The slab is Pt48Si48, with its lowest 48 atoms held, in a cell of 1.58 nm² by 25 Å, with a dipole correction. Its k-mesh is 2×2 shifted for structures and 2×2 shifted for energies, which are extrapolated from a Gaussian smearing of 0.2 eV. Each energy had a search for lower electronic states. rev-vdW-DF2's also tested for a magnet, and the other methods have spin only where it found one. Free molecules and solids were relaxed in rev-vdW-DF2 too, in cells and meshes of their own, and each method has one cutoff for them and the slab. Atoms count as bonded within 1.22 times the sum of their covalent radii plus 0.1 Å, and hollows of different stacking aren't told apart. Wavenumbers are with the slab held still, so by the reduced mass the stretch of a bond to one of its atoms is too low, by up to about half where that atom is much the lighter.", "search": "The learned potential PET-MAD relaxed 112 starts, which were made by docking it at random sites. It then tried 96 changes to the lowest. Another learned potential relaxed 144 more starts. DFT relaxed 4 of the proposed structures.", "known_errors": ["Against 9 binding energies of H, O and small molecules on Ru, Rh and Ir, derived from measurements, the mean absolute error was 0.33 eV (29% of the mean size) in rev-vdW-DF2, 0.49 (43%) in r²SCAN+rVV10, 0.33 (29%) in optB88-vdW and 0.29 (25%) in RPBE. In rev-vdW-DF2, all of them were too strong. RPBE's error is mostly that of NH₃ and two alkanes, which it binds too weakly or not at all. In rev-vdW-DF2, 7 differences between them of over 0.2 eV (0.61 on average) were 25% off, and 100% had the right sign. So rev-vdW-DF2 missed our pass mark (0.2 eV and 25%, with differences under 50% off and 85% right in sign). Trends between faces are barely tested. No measured case had a halogen, a precursor or a large ligand, or was on Mo or a compound.", "No measured case had B, Si, P, a bare cluster or a C–C scission, and the error in an energy of formation grows with each atom.", "A random 75 early fragments were searched again, about three times as hard and from another seed. In rev-vdW-DF2 that found a state over 0.1 eV lower (3% of a mean formation energy) in 6 of them, by at most 0.8 eV. The larger ones among them had had about 50 to 65 starts on PET-MAD, where later ones have 112."], "first_starts_that_became_something_else_on_PET-MAD": {"ring-C5*": 2}, "formation_energy_eV": {"reaction": "5 CH4(g) → CCCCC* + 10 H2(g)", "rev-vdW-DF2": 10.26, "r²SCAN+rVV10": 11.01, "optB88-vdW": 10.11, "RPBE": 11.28, "range": "1.17 eV, 11% of their mean size (0.90 eV without RPBE)", "signs": "agree"}, "formation_energy_per_atom_eV": {"rev-vdW-DF2": 2.05, "r²SCAN+rVV10": 2.2, "optB88-vdW": 2.02, "RPBE": 2.26}, "in_rev-vdW-DF2": {"bonded": "C to 1 Si (×3)", "bonds_to_the_slab_Å": {"C1–Si(s)": [1.81], "C3–Si(s)": [1.99], "C5–Si(s)": [1.81]}, "own_bonds_Å": {"C1–C2": 1.27, "C2–C3": 1.36, "C3–C4": 1.36, "C4–C5": 1.27}, "bader_charge_e": -2.25, "bader_charges_e": {"C1": -0.69, "C2": -0.21, "C3": -0.44, "C4": -0.2, "C5": -0.71}, "work_function_eV": {"clean": 5.07, "with_it": 5.27}, "largest_move_of_a_slab_atom_Å": 0.16, "poses_and_their_eV_above_it_on_the_structures_mesh": [["C to 1 Si (×3)", 0.0], ["C to 2 Si; C to 1 Si", 0.12], ["C to 1 Si (×2)", 0.17], ["C to 1 Si (×3); C to 1 Pt and 1 Si", 0.28]], "structure_Å": "C1 0.00 0.00 1.63; C2 0.54 1.09 1.97; C3 0.96 2.37 1.76; C4 2.00 3.24 1.89; C5 2.79 4.14 1.47; Si(s) -0.60 -0.62 0.04; Si(s) 0.52 2.65 -0.16; Si(s) 2.98 5.19 0.00"}, "run_times": ["a search for a fragment's poses with the learned potential PET-MAD (101 atoms): 559 s on 16 vCPUs (AMD EPYC).", "relaxations with a learned potential, and not DFT (101 atoms): 9 s on one shared H100.", "rev-vdW-DF2 relaxation of a slab, 5 runs (96 to 101 atoms): 43 to 280 s each on 16 vCPUs (AMD EPYC, Intel Xeon).", "rev-vdW-DF2 single point on a slab, with a search for lower electronic states, 3 runs (96 to 101 atoms): 25 to 323 s each on 16 vCPUs (AMD EPYC).", "r²SCAN+rVV10 single point on a slab, with a search for lower electronic states, 2 runs (96 to 101 atoms): 137 to 192 s each on 16 vCPUs (AMD EPYC).", "optB88-vdW single point on a slab, with a search for lower electronic states, 2 runs (96 to 101 atoms): 42 to 73 s each on 16 vCPUs (AMD EPYC).", "RPBE single point on a slab, with a search for lower electronic states, 2 runs (96 to 101 atoms): 25 to 39 s each on 16 vCPUs (AMD EPYC).", "rev-vdW-DF2 force constants of an adsorbate by finite differences in the DFT code (101 atoms): 2,906 s on 16 vCPUs (Intel Xeon)."]}